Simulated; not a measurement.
{"formula": "ThNi5", "space_group": "P6/mmm", "property": "magnetocrystalline anisotropy and orbital moments", "method": {"name": "r²SCAN with spin–orbit coupling, in the projected form, by second variation, summed by tetrahedra, without the spins' canting", "program": "dft", "known_error": "On 20 ferromagnetic metals in our tests, given their measured structures and orders, it had the measured easy direction for 16 and the anisotropy constant within a factor of two for 10, but another order can reverse its sign. r²SCAN has no unique form for spins that can tilt. On 60 random magnets with small cells, in the DFT code but with smearing, older PAW data and coarser k-meshes, the spin–orbit part in its multicollinear form, which we trust less, differed from the projected form's by a median of 21%, and had the other sign for 6."}, "notes": ["The anisotropy is for 0 K, and includes the dipolar energy. We haven't tested the orbital moments against measurements.", "An element's sites are numbered as they come in the structure."], "caution": "Some of these results are doubtful; see the notes after them.", "values": {"anisotropy_constant_MJ_per_m3": -0.13, "anisotropy_energy_meV_per_magnetic_atom": -0.013, "easy_plane_at_right_angles_to": "c", "direction_is_clear_of_the_k_point_error": true, "spin_magnetisation_T": 0.2, "orbital_moments_μB": {"spins along c": {"Th": -0.01, "Ni1": 0.014, "Ni2": 0.031}, "spins along a": {"Th": -0.014, "Ni1": 0.019, "Ni2": 0.03}}}, "structure": {"cell": {"a": 4.905, "c": 3.951}, "sites": [["Th", "1a", 0, 0, 0], ["Ni", "2c", "1/3", "2/3", 0], ["Ni", "3g", 0.5, 0, 0.5]], "relaxed_in": "r²SCAN", "starting_structure": "a measured one from the Crystallography Open Database"}, "ground_state": {"method": "r²SCAN", "program": "dft", "energy_above_hull_meV_per_atom": 0, "magnetic_order": "ferromagnetic"}, "notes_on_the_results": {"notes": ["Spin–orbit coupling is added to the collinear state by second variation. In r²SCAN the spin moments within atomic spheres are Th −0.07, Ni1 0.26, Ni2 0.41 μB.", "The spins lie in the plane at right angles to c. Along c they cost 0.0130 meV per magnetic atom more, so K = −0.126 MJ/m³, to within about 0.055 from the k-points and how they are summed.", "In meV per magnetic atom, the energy along a less that along c is made of −0.0021 from spin–orbit coupling in second variation with smearing, −0.0112 from removing the smearing and +0.0003 from the dipolar fields between the atoms (without a sample's shape). Half the change in each element's spin–orbit energy is Th +0.0105, Ni −0.0127. That splits what two elements cause together equally between them, and would add up to the first part if second order were exact. The shares leave out what removing the smearing adds, so they are at best a rough guide to which element causes the anisotropy.", "Orbital moments are means over a site's atoms, projected on orthogonalised (Löwdin) atomic orbitals, in second variation, and positive where parallel to the atom's spin.", "The anisotropy field 2|K|/M would be 1.61 T, but no field, magnetic hardness or energy product is given as a value where μ₀M is under 0.2 T.", "The elements' parts nearly cancel, so second variation may be far off a self-consistent result.", "The dipolar part is summed over the spin density of the run without spin–orbit coupling. It leaves out each atom's field on itself, taking an atom to be all the points that lie nearest to it.", "In its projected form, r²SCAN sees the spin density only along the direction that is being tested, so a tilt of the spins away from that direction has no exchange field. Symmetry lets the spins cant when they lie along some of these directions. The projected form leaves out the energy of that canting, which can exceed the whole anisotropy, and reverse its sign.", "The finest k-mesh has 5,120 points. The directions' energies are summed on it by tetrahedra, which have no smearing but converge more slowly with the k-mesh. The density, the spin and orbital moments and the elements' shares have a Gaussian smearing of 0.1 eV. The PAW data and the cutoff, of 528 eV, are the defaults of the DFT code.", "The remaining notes are on the crystal's structure and ground state.", "DFT often gives a metal weak moments that the real one lacks, so this one's may not be real."]}, "run_times": {"this_property": ["r²SCAN single point (6 atoms, 640 k-points, spin-polarised): 15 s on 4 vCPUs (Intel Xeon).", "NumPy and SciPy, dipolar sum over the spin density: 3 s on 4 vCPUs (Intel Xeon).", "r²SCAN single point with force-theorem magnetic anisotropy, continued from the converged state (6 atoms, 640 k-points, 5,120-point k-mesh for the non-self-consistent bands, spin-polarised): 95 s on 4 vCPUs (Intel Xeon).", "Together these used 7.5 vCPU-minutes."]}}